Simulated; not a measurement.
{"formula": "Na4MgNp3N8", "space_group": "R-3m", "property": "magnetic ordering temperature, exchange couplings and magnons", "method": {"name": "r²SCAN fit to collinear orders' energies, with a classical Monte Carlo", "program": "The DFT code and UppASD 6.0.2", "known_error": "Our tests had too few crystals with such spins to give its error."}, "notes": ["These values belong to the calculated collinear order, which may well not be the real one, and another order would have others.", "The couplings are from the energies of collinear orders, with the relaxed crystal held. 14 runs were made, in cells of up to 32 atoms. The k-meshes have 24 to 50 points.", "The Curie–Weiss temperature is much rougher than an ordering temperature, and can have the wrong sign where couplings compete.", "With the same couplings, quantum spins S would have mean-field and Curie–Weiss temperatures (S + 1)/S times as large as these classical ones.", "The remaining notes are on the crystal's structure and ground state.", "A partly filled 5f shell has several states in r²SCAN, and a calculation can end in one that is up to 0.1 eV per atom above the lowest, with another gap and another ranking of the magnetic orders.", "The ground state's moments on neptunium are the spins alone, without the orbital moments that spin–orbit coupling brings. The real moments on neptunium, and their order, may be quite different, or they may vanish.", "r²SCAN puts the filled 5f levels of neptunium too high and the empty ones too low, so the real gap may be much wider than r²SCAN's.", "With spin–orbit coupling a gap in r²SCAN is usually too narrow, so it needn't be nearer the real one than the gap without.", "r²SCAN can choose the wrong magnetic order, or give one to a crystal that really has none."], "caution": "Some of these results are doubtful; see the notes after them.", "values": {"curie_temperature_K": null}, "structure": {"cell": {"a": 6.779, "c": 16.707}, "sites": [["Na", "3a", 0, 0, 0], ["Na", "9e", 0.5, 0, 0], ["Mg", "3b", 0, 0, 0.5], ["Np", "9d", 0.5, 0, 0.5], ["N", "6c", 0, 0, 0.2304], ["N", "18h", 0.1543, 0.8457, 0.1055]], "relaxed_in": "r²SCAN", "starting_structure": "a calculated one from the Alexandria database"}, "ground_state": {"method": "r²SCAN", "program": "dft", "energy_above_hull_meV_per_atom": 4, "magnetic_order": "ferrimagnetic", "kind_of_order_is_decided_in_this_method": false}, "notes_on_the_results": {"notes": ["Because of the f moments of Np, none of the figures below is given as a value.", "They are fitted to E = −Σ J e·e over pairs of unit vectors, so a positive J favours parallel spins. There are 7 couplings, out to 6.8 Å, which take in those of longer bonds. Of the couplings, 1 is too small to tell from none, and taken as none. The fit misses the energies by 0.01 meV per spin, where those energies span 13 meV per spin. The spins are Np 1.0 μB, by the orders' net moments. Spin–orbit coupling is left out, and the functional describes the f moments of Np badly, so what follows may be far from the truth.", "The chief couplings in meV, each with the first atom's number of such neighbours and how their spins lie: Np–Np −4.78 (4 at 3.39 Å, 67% opposed), +0.02 (4 at 5.87 Å, 67% opposed), +0.02 (4 at 5.90 Å, 67% opposed), +0.44 (4 at 6.78 Å, parallel), −0.25 (2 at 6.78 Å, parallel), +0.01 (2 at 6.81 Å, parallel).", "All of one atom's couplings add up to: Np +7.59 meV. In such a sum each counts as positive where it favours this order. In the model, parallel spins lie 13 meV per spin above this order, with the structure held.", "Cooled in UppASD, the model ends in a spiral or canted state, 1.6 meV per spin below this order. That gain is 29.6% of the cooled state's energy. In that state the Np–Np pairs at 3.39 Å that are parallel in this order have a mean cosine of −0.50, and the Np–Np pairs at 3.39 Å that are opposed in this order have a mean cosine of −0.50.", "In a classical Monte Carlo (UppASD) the cooled state orders at 6.1 K, against 42 K in mean field. That state isn't the collinear order that was calculated. In one direction its order has next to no stiffness, since its layers or chains are hardly coupled or since couplings cancel, and a lone layer or chain of such spins never quite orders. So the Monte Carlo's figure is only an estimate: the temperature at which the order spreads across the finite sample that was simulated, or across one of its layers. Whether and where the real crystal orders would depend on its anisotropy and on quantum fluctuations, which are left out. The Curie–Weiss temperature is −68 K for these classical spins. In a ferrimagnet the Curie–Weiss temperature describes only the susceptibility far above the transition, and says little about the transition itself.", "The remaining notes are on the crystal's structure and ground state.", "The magnetic order is undecided, since the lowest states are too close to rank with confidence."]}, "run_times": {"this_property": ["r²SCAN single point, 4 runs (spin-polarised): from 27 s (16 atoms, 50 k-points) to 2.0 min (32 atoms, 25 k-points) on 4 vCPUs (Intel Xeon), summing to 4.1 min.", "r²SCAN single point, 10 runs (32 atoms, spin-polarised): from 30 s (25 k-points) to 76 s (24 k-points) on 16 vCPUs (Intel Xeon), summing to 8.1 min.", "UppASD, classical Heisenberg Monte Carlo temperature scan with the model's ground state (3 spins and 30 couplings per cell, supercells of some thousands of spins): 64 s on 16 vCPUs (AMD EPYC).", "Together these used 2.7 vCPU-hours."]}}